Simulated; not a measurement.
{"formula": "Y5Mg24", "space_group": "I-43m", "property": "surface energy and work function", "of": {"face": "(2 1 1)", "terminations": ["2 Mg, with Y2Mg2 at 0.44 Å beneath it as cut", "Y, with 2 Mg at 0.34 Å beneath it as cut"]}, "method": {"name": "r²SCAN on a slab", "program": "dft", "known_error": "In our r²SCAN tests on four faces of Fe and Ni, work functions were 0.25 to 1.0 eV too low, and Fe's mean surface energy matched measurement; other magnets' are untested."}, "notes": ["The slab was started in the crystal's magnetic order, and no other was tried at the face.", "The surface stress is rough: in our test on one face of a metal, it went from 0.8 to 1.9 N/m with the mesh and the thickness.", "The cut breaks 23.8 Mg–Mg (2.87 to 3.42 Å), 18.0 Y–Mg (3.23 to 3.65 Å) and 1.3 Y–Y (3.66 Å) bonds per nm², for the two new faces together.", "The slab's two sides differ, so its energy and stress are their means, and any pair of numbers is in the order of the terminations.", "The slab is bare and stoichiometric. A learned potential (PET-OMat) chose its cut and starting positions, from which r²SCAN relaxed it, with its middle held. A reconstruction may have been missed, and no other thickness was tried."], "caution": "The crystal's structure or ground state is in some doubt; see the notes after the results.", "values": {"mean_surface_energy_J_per_m2": 0.94, "work_function_eV": [3.36, 3.25], "mean_tensile_surface_stress_averaged_over_directions_N_per_m": 0.4, "outer_atoms_move_out_from_slab_middle_A": [{"Mg": -0.4}, {"Y": -0.27}]}, "structure": {"cell": {"a": 11.255}, "sites": [["Y", "2a", 0, 0, 0], ["Y", "8c", 0.1876, 0.1876, 0.1876], ["Mg", "24g", 0.09, 0.09, 0.7189], ["Mg", "24g", 0.1438, 0.1438, 0.4683]], "relaxed_in": "r²SCAN", "starting_structure": "a calculated one from the Materials Project", "slab": {"atoms": 87, "thickness_A": 13.8, "surface_cell": {"a": 9.75, "b": 15.92, "gamma": 90.0}}}, "ground_state": {"method": "r²SCAN", "program": "dft", "energy_above_hull_meV_per_atom": 10, "magnetic_order": "ferromagnetic", "kind_of_order_is_decided_in_this_method": false}, "notes_on_the_results": {"notes": ["Another cut of this face gives 0.91 J/m², as the mean of its two sides.", "The remaining notes are on the crystal's structure and ground state.", "The magnetic order is undecided, since the lowest states are too close to rank with confidence. DFT often gives a metal weak moments that the real one lacks, so this one's may not be real."]}, "run_times": {"this_property": ["The learned potential PET-OMat, first guess at the structure, which DFT may not use (29 atoms): 8 s on 4 vCPUs (AMD EPYC).", "The learned potential PET-OMat, screening and relaxations of candidate slabs, 4 runs: from 72 s (at most 96 atoms, 1 face) to 2.1 min (at most 96 atoms, 4 faces) on 16 vCPUs (AMD EPYC), summing to 6.9 min.", "r²SCAN relaxation in a fixed cell, 4 runs (spin-polarised, cell with vacuum): from 6.1 min (58 atoms, 16 k-points, 4 steps) to 38 min (87 atoms, 12 k-points, 4 steps) on 16 vCPUs (Intel Xeon), summing to 63 min.", "r²SCAN relaxation in a fixed cell, 2 runs (spin-polarised, cell with vacuum): 12 s (58 atoms, 16 k-points, 4 steps) and 27 s (87 atoms, 12 k-points, 5 steps) on one H100 GPU.", "r²SCAN single point, 7 runs (spin-polarised): from 6.2 min (58 atoms, 25 k-points, cell with vacuum) to 34 min (87 atoms, 24 k-points, cell with vacuum) on 16 vCPUs, summing to 94 min.", "r²SCAN single point, 2 runs (spin-polarised): 10 s (58 atoms, 25 k-points, cell with vacuum) and 23 s (29 atoms, 360 k-points) on one H100 GPU.", "Together these used 44 vCPU-hours and 71 s of an H100.", "These runs were for 6 cuts of its faces together."]}}